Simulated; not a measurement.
{"formula": "LaSb3Te6", "space_group": "P2_1/m", "property": "point defect", "of": {"defect": "Sb on Te's site", "site": ["Te", "2e", 0.1286, 0.25, 0.476]}, "method": {"name": "HSE06 supercell at one k-point, with the atoms held where r²SCAN+rVV10 left them after a search in PBEsol, and corrected for its size", "program": "VASP 6.6.1, with our DFT code for the band gap and the permittivities, and pydefect 0.10.1 for the correction"}, "notes": ["Only the nearest neighbours are listed, so longer bonds may be left out.", "A shallow level's depth isn't the hybrid's own, since the model takes its mass and permittivity from the study in r²SCAN.", "The remaining notes are on the crystal's structure and ground state.", "Without spin–orbit coupling, a narrow gap in r²SCAN+rVV10 of a compound of Sb, Te, Hg or Tl can be too wide as well as too narrow.", "With spin–orbit coupling a gap in r²SCAN+rVV10 is usually too narrow, so it needn't be nearer the real one than the gap without."], "caution": "Some of these results are doubtful; see the notes after them.", "structure": {"cell": {"a": 13.04, "b": 4.298, "c": 13.028, "beta": 109.71}, "sites": [["La", "2e", 0.1941, 0.25, 0.0425], ["Sb", "2e", 0.3466, 0.25, 0.4537], ["Sb", "2e", 0.6073, 0.25, 0.1432], ["Sb", "2e", 0.9508, 0.25, 0.6917], ["Te", "2e", 0.1286, 0.25, 0.476], ["Te", "2e", 0.2346, 0.25, 0.798], ["Te", "2e", 0.5659, 0.25, 0.3867], ["Te", "2e", 0.6013, 0.25, 0.9208], ["Te", "2e", 0.756, 0.25, 0.7456], ["Te", "2e", 0.9743, 0.25, 0.1141]], "relaxed_in": "r²SCAN+rVV10", "starting_structure": "a guess, made by putting other elements into a known structure and scaling its cell"}, "values": {"host_band_gap_eV": 0.83, "stable_charges": [0, -1], "transition_levels": [{"charges": "0/-1", "above_valence_band_eV": 0.0, "below_conduction_band_eV": 0.83, "kind": "shallow acceptor"}]}, "ground_state": {"method": "r²SCAN+rVV10", "program": "our DFT code", "energy_above_hull_meV_per_atom": 33, "magnetic_order": "none"}, "notes_on_the_results": {"notes": ["Charges from +1 to −1 were calculated, in a supercell of 60 atoms whose images lie 12.9 Å apart. There, at one mean-value k-point, away from Γ, VASP relaxed ten defect structures with PBEsol, and then, with r²SCAN+rVV10, the best at each charge that the defect held. A relaxation stops, often at its first step in the second functional, once it is predicted to gain under 4 meV more in the first or 8 meV in the second, and that gain is counted. One that runs out of steps may have up to 50 meV left. The size correction (after Kumagai and Oba) uses a static permittivity of 23 to 55 by axis. Of three sites it is on the one that is lowest at a charge of −1, by 0.15 and 0.24 eV in PBEsol. Its other charges were started only there, and on another site its levels may differ. Of the six sites that Te has, only three were calculated.", "VASP then ran HSE06 on two of the defect's structures and on the perfect cell, with the atoms held. Those are the states that were stable in r²SCAN or might become so, and the hybrid hasn't tested any other charge. The valence-band top is the perfect cell's highest level, moved by r²SCAN's step from its k-point to the true top, and the gap of 0.8 eV is HSE06's by our DFT code. These values leave out spin–orbit coupling, which narrows the ground state's gap by 0.18 eV.", "As the Fermi level rises through the gap, the defect's charge goes from 0 to −1. (0/−1) is shallow: no deeper state of its hole was found, and a hydrogen-like model with a calculated band mass of 0.64 free-electron masses binds it by under 0.01 eV. No positive state was found to be stable in the gap.", "Counting from the valence-band top, the study from r²SCAN+rVV10's energies, in the same gap, has (0/−1) shallow, under 0.01 eV from the valence-band top by a hydrogen-like model.", "At a charge of −1, it has 3 Sb at 2.90 to 2.93 Å, where Te had 3 Sb at 2.95 to 2.99 Å.", "In HSE06 some of the charge is in a band at a charge of 0, so that state is left out.", "These further numbers aren't settled. A state at a charge of 0 isn't counted, since some of the charge is in a band. If it is counted, then by HSE06's own states, at 0 and −1, (0/−1) lies 0.01 eV above the valence-band top. The energy of so spread a hole depends on the cell. At its one k-point, the perfect crystal's highest filled level lies 0.18 eV below the valence-band top, and the hole gains up to 0.06 eV by exchange with itself.", "The remaining notes are on the crystal's structure and ground state.", "The ground state's band edges weren't searched for again with spin–orbit coupling, so its gap with that may be too wide."], "on_the_method": {"known_error": "This sort of defect wasn't checked systematically, but donors' levels deeper than 0.1 eV were 0.3 eV from measured ones on average, and anion vacancies' 0.5 eV."}}, "run_times": {"this_property": ["Our DFT code, r²SCAN single point (20 atoms, 18 k-points): 24 s on 4 vCPUs (AMD EPYC).", "Our DFT code, r²SCAN single point (20 atoms, 56 k-points): 14 s on 16 vCPUs (AMD EPYC).", "Our DFT code, r²SCAN single point with band energies, 5 runs (20 atoms): from 13 s (36 k-points, bands at 4 k-points) to 44 s (40 k-points, bands at 86 k-points) on 16 vCPUs, summing to 2.1 min.", "Our DFT code, HSE06 single point with band energies (20 atoms, 18 k-points, bands at 3 k-points): 3.8 min on 32 vCPUs (Intel Xeon).", "Our DFT code, r²SCAN DFPT Γ-point phonons, permittivity and Born charges with their ground state (20 atoms, 56 k-points, 312-point k-mesh for the density and further k-points of its own for the field's response): 5.5 min on 32 vCPUs (AMD EPYC).", "pydefect, finite-size charge corrections, 10 runs: 2 to 3 s each on 4 vCPUs (AMD EPYC), summing to 24 s.", "Its runs, timed or not, include those on the perfect crystal, and the semilocal search for the defect's structures."]}}